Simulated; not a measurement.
{"material": "amorphous Ca₂Y₂O₅ on GaN", "family": "amorphous insulators on GaN and silicon carbide", "design": {"channel": "GaN", "host": "Y", "guest": "Ca", "share": 0.5, "nitrogen": 0}, "what": "one cell of amorphous Ca₂Y₂O₅", "formula": "Ca24Y24O60", "method": "Quenched from the melt with the learned potential PET-MAD, which also gave the vibrations, and relaxed with its cell in r²SCAN (our DFT code). The gap with vibrations is from one snapshot, so its difference from the gap at rest is noisy. A gap is at Γ. It passes over one filled level for every 20 anions, and up to as many empty ones that are spread over fewer than ten atoms. The optical permittivity is from r²SCAN in VASP.", "check_against_measurements": {"summary": "Barriers for holes were compared with 18 photoemission values from three groups, mostly of simple oxides on GaN. A change of insulator within one group's values was 0.63 eV off, against 1.03 eV for predicting no change, but among the metal oxides alone it was hardly better than predicting no change. Barriers for electrons failed the same check (1.6 eV off, no better than no change), and oxynitrides, the interface's own dipole and the other properties are unchecked.", "properties": {"barrier for holes": {"bar": "missed, with an error in a change of 0.63 eV, where 0.5 was allowed and predicting no change gives 1.03", "least_change_taken_as_resolved": "0.65 eV"}}, "failed": {"barrier for electrons": "an error in a change of 1.63 eV, against a bar of 0.50 and 1.60 for predicting no change"}}, "known_limit": "Against 12 measured cases on GaN and SiC, ten of this method's conduction edges were within about 0.8 eV, as often high as low. MgO's was about 3 eV too low, and that of an oxide of Al and Ti 1.5 eV too high. So a change in the barrier for electrons between insulators was no better than predicting none.", "caveats": ["By our own rule, a cell is partly crystallised if its cations' strongest Bragg peak is over half a perfect crystal's. Glassy ones have 0.15 to 0.4 of it, and some lie between.", "The hybrid's gaps of these glasses can miss those of real films by about 2 eV either way. Silica's is 9.9 eV against a measured 8.9 (Afanas'ev and Stesmans, 2000), and MgO's barriers on GaN are 2.3 eV for holes and 0.1 for electrons, against a measured 1.2 and 2.8 (Supardan and colleagues, 2019)."], "quench_ps": 13.8, "partly_crystallised": false, "density_g_cm3": 3.956, "optical_permittivity_zz": 3.505, "gap_ev": {"r2scan": 3.797, "hse06": 4.728, "dielectric_dependent_pbe0": 5.767, "dielectric_dependent_pbe0_with_vibrations": 5.461}, "cations": {"Ca": {"anions_around": 5.167, "median_bond_angstrom": 2.348}, "Y": {"anions_around": 5.792, "median_bond_angstrom": 2.25}}, "largest_force_left_ev_angstrom": 0.061, "structure_from_learned_potential": {"lattice_angstrom": [[11.941, 0.0, 0.0], [0.0, 11.941, 0.0], [0.0, 0.0, 11.941]], "sites_fractional": [["O", 0.072, 0.3576, 0.6472], ["O", 0.8439, 0.9479, 0.2455], ["Ca", 0.7516, 0.5464, 0.4731], ["O", 0.4099, 0.1697, 0.8362], ["O", 0.197, 0.0948, 0.9305], ["Y", 0.627, 0.7985, 0.8127], ["O", 0.7011, 0.3871, 0.3712], ["Y", 0.2964, 0.2491, 0.977], ["O", 0.2654, 0.3033, 0.1516], ["Ca", 0.7337, 0.2868, 0.5656], ["O", 0.603, 0.1545, 0.5143], ["Y", 0.5577, 0.5105, 0.974], ["O", 0.6122, 0.9332, 0.1083], ["Y", 0.7708, 0.3376, 0.0745], ["O", 0.4302, 0.374, 0.9446], ["Y", 0.7612, 0.0471, 0.0922], ["O", 0.8563, 0.5599, 0.6229], ["Y", 0.9353, 0.6925, 0.7093], ["Y", 0.2317, 0.6781, 0.1401], ["O", 0.7767, 0.7223, 0.3887], ["O", 0.8986, 0.9757, 0.992], ["O", 0.5496, 0.7326, 0.6623], ["Y", 0.4964, 0.3171, 0.7678], ["Ca", 0.1189, 0.9123, 0.6109], ["Y", 0.1938, 0.8731, 0.3362], ["Ca", 0.2382, 0.3173, 0.5688], ["O", 0.0051, 0.8575, 0.7472], ["Y", 0.4853, 0.7711, 0.0452], ["Y", 0.4907, 0.2843, 0.4369], ["O", 0.8488, 0.33, 0.7143], ["Ca", 0.3072, 0.5139, 0.868], ["Ca", 0.8149, 0.6352, 0.9713], ["Y", 0.0238, 0.499, 0.5424], ["Ca", 0.257, 0.4474, 0.298], ["Ca", 0.4731, 0.286, 0.1563], ["O", 0.0515, 0.9547, 0.4347], ["O", 0.3232, 0.6313, 0.6849], ["O", 0.8974, 0.4278, 0.1654], ["O", 0.8044, 0.7522, 0.823], ["Ca", 0.6478, 0.7973, 0.5094], ["O", 0.5391, 0.1652, 0.2871], ["O", 0.6416, 0.2157, 0.7345], ["Y", 0.7909, 0.217, 0.8389], ["Ca", 0.13, 0.7649, 0.8589], ["O", 0.0504, 0.6948, 0.5542], ["O", 0.1024, 0.9994, 0.1976], ["O", 0.0533, 0.7637, 0.271], ["Ca", 0.2329, 0.6559, 0.5087], ["Ca", 0.7343, 0.4831, 0.7434], ["O", 0.3221, 0.2241, 0.4287], ["Ca", 0.3375, 0.0463, 0.5029], ["O", 0.2366, 0.8837, 0.7683], ["O", 0.6087, 0.4186, 0.1264], ["Ca", 0.0755, 0.367, 0.1023], ["O", 0.9218, 0.1049, 0.7765], ["O", 0.0473, 0.2409, 0.2811], ["O", 0.3985, 0.1018, 0.0846], ["O", 0.191, 0.4769, 0.4704], ["Y", 0.587, 0.5107, 0.2846], ["Ca", 0.2472, 0.9675, 0.0644], ["O", 0.1342, 0.5309, 0.1716], ["Y", 0.2836, 0.0579, 0.771], ["O", 0.6835, 0.1839, 0.9973], ["O", 0.4352, 0.9912, 0.6579], ["Y", 0.9827, 0.8593, 0.1281], ["O", 0.2769, 0.6853, 0.3206], ["Ca", 0.4494, 0.7507, 0.3357], ["Ca", 0.6971, 0.0939, 0.3656], ["O", 0.8711, 0.1825, 0.4554], ["Y", 0.3797, 0.8104, 0.6903], ["Y", 0.6082, 0.047, 0.6642], ["O", 0.5448, 0.6225, 0.4438], ["O", 0.7354, 0.9146, 0.6318], ["Ca", 0.5288, 0.054, 0.9437], ["O", 0.1371, 0.8041, 0.0376], ["Ca", 0.9635, 0.5902, 0.2375], ["Ca", 0.9908, 0.1915, 0.6222], ["O", 0.2802, 0.8474, 0.5164], ["Ca", 0.2258, 0.1678, 0.2718], ["O", 0.81, 0.1809, 0.2127], ["Ca", 0.0171, 0.1162, 0.9429], ["O", 0.1762, 0.3758, 0.9186], ["O", 0.3598, 0.8414, 0.1625], ["O", 0.1858, 0.1061, 0.6267], ["O", 0.4649, 0.8614, 0.8828], ["Y", 0.9695, 0.0776, 0.3158], ["O", 0.3688, 0.6249, 0.0139], ["O", 0.854, 0.7228, 0.1305], ["Y", 0.4726, 0.0052, 0.2281], ["O", 0.3168, 0.0055, 0.3235], ["O", 0.7382, 0.4567, 0.9324], ["O", 0.5862, 0.8994, 0.3528], ["O", 0.6246, 0.6831, 0.9575], ["Y", 0.7124, 0.8, 0.2338], ["O", 0.4445, 0.4105, 0.3078], ["O", 0.531, 0.5019, 0.7911], ["Ca", 0.0128, 0.405, 0.8227], ["O", 0.9243, 0.2783, 0.9644], ["O", 0.6744, 0.9871, 0.8387], ["Ca", 0.9449, 0.7951, 0.4231], ["O", 0.5686, 0.6823, 0.2002], ["O", 0.6367, 0.4426, 0.5927], ["O", 0.4143, 0.3649, 0.6127], ["Y", 0.8801, 0.3285, 0.3229], ["O", 0.9242, 0.4893, 0.3978], ["Y", 0.4893, 0.5505, 0.6145], ["Y", 0.8513, 0.9382, 0.799], ["O", 0.0183, 0.602, 0.8379]]}, "structure_after_r2scan": {"lattice_angstrom": [[11.736, 0.377, 0.429], [0.377, 11.976, 0.13], [0.429, 0.13, 12.142]], "sites_fractional": [["O", 0.0736, 0.3678, 0.6679], ["O", 0.8407, 0.9478, 0.2585], ["Ca", 0.7367, 0.5418, 0.4731], ["O", 0.4164, 0.1638, 0.8264], ["O", 0.1982, 0.0996, 0.9338], ["Y", 0.6083, 0.7939, 0.8199], ["O", 0.6869, 0.3852, 0.3766], ["Y", 0.3068, 0.2401, 0.9843], ["O", 0.2769, 0.307, 0.1548], ["Ca", 0.7323, 0.2715, 0.558], ["O", 0.5688, 0.1609, 0.5124], ["Y", 0.561, 0.4969, 0.9723], ["O", 0.6182, 0.9156, 0.1065], ["Y", 0.7916, 0.334, 0.0674], ["O", 0.4445, 0.3572, 0.9489], ["Y", 0.7469, 0.06, 0.122], ["O", 0.8277, 0.5876, 0.6225], ["Y", 0.925, 0.7035, 0.707], ["Y", 0.2272, 0.6748, 0.1553], ["O", 0.7864, 0.7091, 0.3768], ["O", 0.8971, 0.9727, 0.0063], ["O", 0.544, 0.7342, 0.6667], ["Y", 0.4981, 0.3165, 0.7641], ["Ca", 0.1132, 0.9331, 0.605], ["Y", 0.1996, 0.8888, 0.3277], ["Ca", 0.2358, 0.3257, 0.574], ["O", 0.9961, 0.8622, 0.7416], ["Y", 0.4907, 0.7594, 0.0635], ["Y", 0.4968, 0.3241, 0.459], ["O", 0.8481, 0.3306, 0.6789], ["Ca", 0.3177, 0.5124, 0.8941], ["Ca", 0.8246, 0.643, 0.9694], ["Y", 0.0005, 0.4936, 0.5499], ["Ca", 0.2617, 0.4509, 0.3052], ["Ca", 0.4882, 0.2779, 0.1614], ["O", 0.0498, 0.9598, 0.4307], ["O", 0.3063, 0.6427, 0.6784], ["O", 0.8894, 0.4393, 0.1643], ["O", 0.7939, 0.7678, 0.8293], ["Ca", 0.6454, 0.789, 0.5034], ["O", 0.5963, 0.1234, 0.2393], ["O", 0.6507, 0.2084, 0.7294], ["Y", 0.792, 0.2423, 0.8326], ["Ca", 0.1295, 0.7657, 0.8489], ["O", 0.0312, 0.6875, 0.5463], ["O", 0.1092, 0.9944, 0.1895], ["O", 0.0671, 0.7656, 0.27], ["Ca", 0.2169, 0.6473, 0.5021], ["Ca", 0.7249, 0.4823, 0.7312], ["O", 0.335, 0.2477, 0.426], ["Ca", 0.3659, 0.0747, 0.4957], ["O", 0.2309, 0.8907, 0.7558], ["O", 0.619, 0.4129, 0.1225], ["Ca", 0.0888, 0.3746, 0.1159], ["O", 0.9235, 0.1085, 0.7916], ["O", 0.0505, 0.2441, 0.2858], ["O", 0.4011, 0.0984, 0.0863], ["O", 0.1728, 0.4732, 0.4737], ["Y", 0.5911, 0.5071, 0.2735], ["Ca", 0.2614, 0.9564, 0.0487], ["O", 0.13, 0.5324, 0.1826], ["Y", 0.2843, 0.0603, 0.7689], ["O", 0.7007, 0.1749, 0.9897], ["O", 0.4308, 0.9858, 0.6508], ["Y", 0.9905, 0.8591, 0.1284], ["O", 0.2915, 0.6467, 0.3194], ["Ca", 0.442, 0.7411, 0.3473], ["Ca", 0.692, 0.0516, 0.3961], ["O", 0.8492, 0.173, 0.4303], ["Y", 0.366, 0.8139, 0.6531], ["Y", 0.6008, 0.0473, 0.6603], ["O", 0.5415, 0.6136, 0.4525], ["O", 0.7153, 0.9439, 0.554], ["Ca", 0.5393, 0.0481, 0.9455], ["O", 0.1463, 0.7992, 0.0272], ["Ca", 0.9516, 0.5936, 0.2511], ["Ca", 0.0019, 0.2038, 0.6431], ["O", 0.2789, 0.8346, 0.4979], ["Ca", 0.2338, 0.1825, 0.2823], ["O", 0.8515, 0.1899, 0.1799], ["Ca", 0.0098, 0.1206, 0.9633], ["O", 0.1894, 0.3857, 0.936], ["O", 0.3514, 0.8393, 0.1823], ["O", 0.1915, 0.1162, 0.6253], ["O", 0.4592, 0.8741, 0.9229], ["Y", 0.9698, 0.0811, 0.3064], ["O", 0.3822, 0.6138, 0.0329], ["O", 0.8657, 0.7249, 0.1247], ["Y", 0.4772, 0.9942, 0.2245], ["O", 0.3201, 0.0198, 0.3341], ["O", 0.7344, 0.4242, 0.9073], ["O", 0.5744, 0.8855, 0.3533], ["O", 0.6255, 0.6674, 0.9559], ["Y", 0.7155, 0.7969, 0.2318], ["O", 0.453, 0.4081, 0.3029], ["O", 0.5124, 0.5045, 0.7969], ["Ca", 0.0354, 0.4189, 0.8407], ["O", 0.9377, 0.2933, 0.9472], ["O", 0.6649, 0.9685, 0.8131], ["Ca", 0.9383, 0.8072, 0.4201], ["O", 0.5781, 0.6816, 0.2081], ["O", 0.6214, 0.4263, 0.5983], ["O", 0.4013, 0.3798, 0.6228], ["Y", 0.8723, 0.3262, 0.3173], ["O", 0.9128, 0.4714, 0.4064], ["Y", 0.4766, 0.5573, 0.6267], ["Y", 0.8506, 0.9453, 0.8369], ["O", 0.9992, 0.6121, 0.8418]]}, "run_times": ["r²SCAN and HSE06 on the channel's crystal in our DFT code (4 atoms): 11 s on 16 vCPUs (Intel Xeon).", "melt, quench and vibrations of the glass with PET-MAD, 6 runs (108 atoms): 1,524 to 2,472 s each on 4 vCPUs (AMD EPYC).", "r²SCAN relaxation of the glass in our DFT code, 6 runs (108 atoms): 68 to 1,044 s each on 16 vCPUs (AMD EPYC, Intel Xeon).", "levels of the glass in our DFT code, once with HSE06 and twice with dielectric-dependent PBE0, 6 runs (108 atoms): 237 to 652 s each on 16 vCPUs (AMD EPYC, Intel Xeon).", "melt and quench of the insulator on the channel with PET-MAD, 10 runs (285 atoms): 1,079 to 2,873 s each on 16 vCPUs (AMD EPYC, Intel Xeon).", "r²SCAN relaxation of the stack in our DFT code, 10 runs (375 atoms): 447 to 1,017 s each on 16 vCPUs (AMD EPYC, Intel Xeon)."]}